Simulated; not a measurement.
{"formula": "Sc3Zn4Sn2", "space_group": "C2/m", "property": "orbital make-up of the electronic states", "method": {"name": "r²SCAN, with Löwdin's projections of the states", "program": "our DFT code", "known_error": "In our tests on 61 crystals, our DFT code and VASP agreed within 0.05 eV on a centre and 1 point on a share nine times in ten, but another choice of orbitals often changes a share by 10 to 60% of itself, and typically moves a centre by 0.1 eV, or by 0.3 for an early metal's d and 0.7 for a metal's p."}, "notes": ["Our DFT code projects the states on free atoms' orbitals, made orthogonal by Löwdin's method, and our own script averages over energy, so counts and shares are approximate.", "A shell's centre is the mean energy of the middle 80% of its filled states, over all its element's atoms, and its marks are the means around their 10% and 90% points. Its count includes its share of the bonds, so a formally empty shell has one too.", "In our tests against measurement (in arXiv:1505.05245 and arXiv:2007.11150), r²SCAN put the d states of Zn and Cd 1.6 to 3.2 eV too high.", "Energies are from the Fermi level, and states are counted down to −17 eV. A shell may have gaps between its marks, so its centre is a mean and needn't be a level. Weight in a distant band can pull a mark far out, and the centre too.", "Densities of states are of both spins, and are converged to about 5%, except beside narrow peaks and in dips. Those at the Fermi level are averaged over about 0.1 eV, so beside a steep edge they take in its tail.", "The rest of the states lies in shells that aren't named, such as most elements' outer s, or in no orbital, as between the atoms. Most metals' empty p shells aren't projected on, so their neighbours' counts and shares take in part of that weight.", "The d shell of Sc is wide enough to take in part of the neighbours' states, so its weight in the filled states and at the Fermi level can be too high.", "These states are calculated without spin–orbit coupling, which would split Sn 5p."], "structure": {"cell": {"a": 10.281, "b": 4.431, "c": 8.343, "beta": 115.74}, "sites": [["Sc", "2a", 0, 0, 0], ["Sc", "4i", 0.3346, 0, 0.3294], ["Zn", "4i", 0.03, 0, 0.3748], ["Zn", "4i", 0.2569, 0, 0.9401], ["Sn", "4i", 0.384, 0, 0.7219]], "relaxed_in": "r²SCAN", "starting_structure": "a calculated one from the Alexandria database"}, "values": {"filled_shells": {"Sc 3d": {"electrons_per_atom": 2.1, "centre_eV": -1.7, "lower_mark_eV": -5.7, "upper_mark_eV": -0.2}, "Zn 3d": {"electrons_per_atom": 9.9, "centre_eV": -7.62, "lower_mark_eV": -8.1, "upper_mark_eV": -7.1}, "Sn 5s": {"electrons_per_atom": 1.5, "centre_eV": -8.08, "lower_mark_eV": -9.6, "upper_mark_eV": -4.2}, "Sn 5p": {"electrons_per_atom": 3.7, "centre_eV": -2.96, "lower_mark_eV": -6.3, "upper_mark_eV": -1.0}}, "states_at_the_fermi_level_per_eV_per_atom": 0.47, "mean_states_per_eV_per_atom_in_ranges_from_the_fermi_level": {"−1.5 to 0 eV": 0.45, "−0.3 to 0 eV": 0.53, "0 to 0.3 eV": 0.48, "0 to 1.5 eV": 0.42}, "shares_at_the_fermi_level_percent": {"Sc 3d": 70, "Sn 5p": 7, "Zn 3d": 1, "the rest": 21}, "states_at_the_fermi_level_per_eV_per_atom_of_its_element": {"Sc 3d": 1.0, "Zn 3d": 0.011, "Sn 5s": 0.008, "Sn 5p": 0.15}}, "ground_state": {"method": "r²SCAN", "program": "our DFT code", "energy_above_hull_meV_per_atom": 12, "magnetic_order": "none"}, "notes_on_the_results": {"notes": ["Within 1.5 eV of the Fermi level the density of states, per eV and atom and averaged over about 0.1 eV, is highest (0.86) at the upper end of that range. Within 1.5 eV of the Fermi level it is lowest (0.21) at +0.85 eV."]}, "run_times": {"this_property": ["Our DFT code, r²SCAN single point with density of states (9 atoms, 9×9×9 k-mesh, 17×17×17 k-mesh for the density of states): 73 s on 16 vCPUs (AMD EPYC)."]}}